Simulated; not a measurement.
{"formula": "FeSO3", "space_group": "R-3", "property": "band gap and magnetic moments under pressure", "method": {"name": "r²SCAN+U (U = 2.5 eV on Fe), from cells of slightly less and more volume with the shape and atoms relaxed, at 0 K", "program": "dft", "known_error": "In our tests of r²SCAN on nine mostly stiff crystals without moments, the gap's dE/d ln V was on average 1.0 eV from the measured one and its dE/dP 7 meV per GPa, though a soft crystal's error per GPa can be many times that, and those tests say nothing of a magnet's slopes."}, "notes": ["The remaining notes are on the crystal's structure and ground state.", "In our tests on oxides, the gap in r²SCAN with a U missed measured ones by 0.5 eV on average, and was about as often too wide as too narrow.", "r²SCAN+U can choose the wrong magnetic order, or give one to a crystal that really has none."], "caution": "Some of these results are doubtful; see the notes after them.", "values": {"gap_slope_with_pressure_meV_per_GPa": 8.3, "gap_slope_with_log_volume_eV": -0.64, "least_direct_gap_slope_with_log_volume_eV": null, "log_moment_slope_with_log_volume": 0.03, "hydrostatic_bulk_modulus_GPa": 76.6}, "structure": {"cell": {"a": 12.799, "c": 7.811}, "sites": [["Fe", "18f", 0.0481, 0.2729, 0.0869], ["S", "18f", 0.0122, 0.1696, 0.6943], ["O", "18f", 0.017, 0.7328, 0.3674], ["O", "18f", 0.0377, 0.856, 0.1201], ["O", "18f", 0.0903, 0.8507, 0.7222]], "relaxed_in": "r²SCAN+U (U = 2.5 eV on Fe)", "starting_structure": "a measured one from the Crystallography Open Database"}, "ground_state": {"method": "r²SCAN+U", "program": "dft", "energy_above_hull_meV_per_atom": 83, "band_gap_eV": 3.34, "magnetic_order": "antiferromagnetic"}, "notes_on_the_results": {"notes": ["With 2% less and more volume (steps of 0.02 in ln V), and the shape and atoms relaxed, in the same magnetic order, the pressure changes by +1.62 and −1.45 GPa, which is a bulk modulus of 76.6 GPa. Each 1% of volume changes a by 0.32% and c by 0.37%.", "The r²SCAN+U gap changes by +9 meV when squeezed and by −16 meV when stretched, so dE/d ln V is −0.64 eV and dE/dP is 8.3 meV per GPa. The two sides differ, so that slope is rough.", "The least direct gap changes by +7 meV when squeezed and by −18 meV when stretched. Those make no single slope. The squeezed side alone gives a dE/d ln V of −0.37 eV and the stretched side −0.88, and neither counts as a result.", "The integral of the spin density's size, which is 0.79 μB per atom, changes by −0.07% when squeezed and by +0.06% when stretched, so d ln m/d ln V is 0.03.", "A slope of under 1 eV in the volume is within the method's error, so even its sign is unsure.", "The remaining notes are on the crystal's structure and ground state.", "One compound that might be among its lowest competing phases, Fe₇S₈ (from the Materials Project, space group P3_121, with 45 atoms in its primitive cell), went uncalculated, so the energy above the hull may be too low."]}, "run_times": {"this_property": ["r²SCAN+U relaxation in a fixed cell, 7 runs (30 atoms, 5×5×5 k-mesh, spin-polarised): from 65 s (1 step) to 4.0 min (7 steps) on 16 vCPUs (AMD EPYC), summing to 19 min.", "r²SCAN+U single point with band energies, 3 runs (30 atoms, 5×5×5 k-mesh, bands at 17 k-points, spin-polarised): 50 to 79 s each on 16 vCPUs (AMD EPYC), summing to 3.3 min.", "Together these used 5.9 vCPU-hours."]}}